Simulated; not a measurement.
{"formula": "InCrTaO6", "space_group": "P4_2nm", "property": "lattice thermal conductivity", "of": {"temperature_K": 300}, "method": {"name": "harmonic phonons by finite displacements in r²SCAN+U", "program": "Our DFT code for the forces and phonopy 4.13 for the interpolation, with our own scripts for the force constants and sums", "known_error": "In our tests of r²SCAN, 11 of 136 crystals with a measured structure had an imaginary mode, and in 7 crystals whose lowest mode was at 20i to 73i cm⁻¹, VASP's lay within 9 cm⁻¹ of it."}, "notes": ["The values leave out spin–orbit coupling.", "The remaining notes are on the crystal's structure and ground state.", "r²SCAN+U can choose the wrong magnetic order, or give one to a crystal that really has none."], "caution": "Some of these results are doubtful; see the notes after them.", "values": {"conductivity_W_per_m_K": null}, "structure": {"cell": {"a": 4.678, "c": 9.289}, "sites": [["In", "2a", 0, 0, 0], ["Cr", "2a", 0, 0, 0.3316], ["Ta", "2a", 0, 0, 0.6641], ["O", "4c", 0.1827, 0.1827, 0.4965], ["O", "4c", 0.2031, 0.2031, 0.1817], ["O", "4c", 0.215, 0.215, 0.8196]], "relaxed_in": "r²SCAN+U (U = 1 eV on Cr)", "starting_structure": "a calculated one from the Alexandria database"}, "ground_state": {"method": "r²SCAN+U", "program": "our DFT code", "energy_above_hull_meV_per_atom": 90, "magnetic_order": "ferromagnetic"}, "notes_on_the_results": {"notes": ["No conductivity was calculated, since the Boltzmann equation needs every phonon to be real.", "There are imaginary modes at 1 of the 6 wavevectors that were calculated. The lowest calculated mode is 30i cm⁻¹ at Z. It has 67% of its kinetic energy on Ta, 13% on In and 10% on O, and moves the atoms mostly perpendicular to c. Ta moves furthest. So the crystal would distort at 0 K, unless zero-point motion prevents it. Heat can make such a structure stable, which harmonic phonons can't show.", "The remaining notes are on the crystal's structure and ground state.", "In our tests on oxides of tetravalent or pentavalent Cr, so narrow a gap in r²SCAN with a U was typically a quarter of HSE06's. So it may be several times too narrow, though the only one that we could set against measurement was too wide."]}, "run_times": {"this_property": ["Our DFT code, r²SCAN+U single point, 74 runs (spin-polarised): from 20 s (18 atoms, 512 k-points) to 11 min (36 atoms, 256 k-points) on 16 vCPUs, summing to 7.3 h.", "Our DFT code, PBEsol+U single point, 10 runs (18 atoms, spin-polarised): from 12 s (32 k-points, light settings) to 44 s (256 k-points) on 4 vCPUs (Intel Xeon), summing to 3.9 min.", "Our DFT code, PBEsol+U search for the lowest filling of the orbitals, 2 runs (18 atoms, 18 k-points, spin-polarised, light settings): 10 to 54 s each on 4 vCPUs (Intel Xeon).", "Our DFT code, PBEsol+U relaxation (18 atoms, 100 k-points, spin-polarised, 6 steps): 20 s on 16 vCPUs (Intel Xeon).", "Our DFT code, PBEsol+U single point with band energies (18 atoms, 192 k-points, bands at 66 k-points, spin-polarised): 50 s on 16 vCPUs (Intel Xeon).", "Our DFT code, PBEsol+U single point with band energies, 2 runs (18 atoms, 192 k-points, spin-polarised): 52 s (bands at 12 k-points) and 91 s (bands at 5 k-points) on 4 vCPUs (Intel Xeon).", "Our DFT code, PBEsol+U DFPT permittivity and Born charges with their ground state (18 atoms, 192 k-points, further k-points of its own for the field's response, spin-polarised): 4.5 min on 16 vCPUs (Intel Xeon).", "phonopy, phonon spectrum and thermal properties from given force constants (18 atoms): 3 s on 4 vCPUs (AMD EPYC).", "phonopy, phonon density of states from given force constants (18 atoms): 2 s on 4 vCPUs (AMD EPYC).", "Together these used 118 vCPU-hours."]}}